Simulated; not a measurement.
{"formula": "CsRb2Sb2Cl9", "space_group": "P-3m1", "property": "effective masses", "method": {"name": "r²SCAN+rVV10 without spin–orbit coupling or phonons, as the bare bands' conductivity masses, averaged over each edge's carriers at 300 K", "program": "The DFT code and BoltzTraP2 26.3.1", "known_error": "In our tests against HSE06 with spin–orbit coupling, r²SCAN's mean masses were 8% off for the electrons of 12 semiconductors and 13% off for the holes of nine, which were mostly too light."}, "notes": ["A carrier's mass is the harmonic mean over directions.", "The distance to the next band is the least at one k-point, among the states within 0.1 eV of the edge.", "Spin–orbit coupling on its heavy atoms can change the masses markedly.", "Coordinates of k are in the reciprocal axes of the conventional cell.", "The remaining notes are on the crystal's structure and ground state.", "The gap of a halide in r²SCAN+rVV10 is typically 25 to 35% too narrow, by our tests.", "With spin–orbit coupling a gap in r²SCAN+rVV10 is usually too narrow, so it needn't be nearer the real one than the gap without."], "values": {"electron_mass_mₑ": 0.78, "electron_masses_by_direction_mₑ": {"in the ab plane": 0.94, "along c": 0.59}, "electron_density_of_states_mass_mₑ": 2.5, "effective_density_of_conduction_states_at_300_K_per_cm3": 9.9e+19, "conduction_bottom_at": "near k = (0, 0.17, 0.42)", "distance_to_the_next_conduction_band_eV": 0.0, "hole_mass_mₑ": 0.8, "hole_masses_by_direction_mₑ": {"in the ab plane": 1.4, "along c": 0.44}, "hole_density_of_states_mass_mₑ": 0.96, "effective_density_of_valence_states_at_300_K_per_cm3": 2.4e+19, "valence_top_at": "Γ", "distance_to_the_next_valence_band_eV": 2.05}, "structure": {"cell": {"a": 7.435, "c": 9.109}, "sites": [["Cs", "1a", 0, 0, 0], ["Rb", "2d", "1/3", "2/3", 0.3341], ["Sb", "2d", "1/3", "2/3", 0.8064], ["Cl", "3e", 0.5, 0, 0], ["Cl", "6i", 0.1707, 0.8293, 0.6557]], "relaxed_in": "r²SCAN+rVV10", "starting_structure": "a calculated one, made by putting other elements into a structure from the Materials Project or the Crystallography Open Database and relaxing it with the learned potential PET-OMat"}, "ground_state": {"method": "r²SCAN+rVV10", "program": "dft", "energy_above_hull_meV_per_atom": 7, "magnetic_order": "none"}, "run_times": {"this_property": ["r²SCAN+rVV10 single point with band energies, 6 runs (14 atoms, 18 k-points): from 7 s (bands at 24 k-points) to 21 s (bands at 253 k-points) on 16 vCPUs (AMD EPYC), summing to 86 s.", "r²SCAN+rVV10 single point with band energies (14 atoms, 18 k-points, bands at 1 k-point): 8 s on 4 vCPUs (AMD EPYC).", "BoltzTraP2, band interpolation and Boltzmann transport (14 atoms, 4 bands, 534 irreducible k-points): 7 s on 4 vCPUs (AMD EPYC).", "Together these used 24 vCPU-minutes."]}}